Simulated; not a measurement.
{"property": "how strain changes a hop's barrier", "host": "zinc-blende InP", "formula": "InP", "defect": "an interstitial Cu", "symbol": "Cu_i", "method": "Plane-wave PAW DFT, in a supercell of 256 sites with one k-point away from Γ, Gaussian smearing of 0.01 eV and no symmetry, at 0 K and without vibrations, dispersion or spin–orbit coupling. The starts are the lowest form and the highest saddle of the lowest path for long-range travel that a search with elastic bands had found in r²SCAN, without strain and with an older build. r²SCAN relaxed the atoms to 0.005 eV/Å without strain, and to 0.01 at each strain of the series. The saddle, to twice those forces, came from a minimum-mode search that tested its curvature and order once but not its ends, and was mostly followed by relaxations across that mode and our own Newton steps along it. HSE06, PBEsol and DD-r²SCAN each moved the atoms again, without strain. Each method has its own lattice and elastic constants, and its cutoff's middle is 450 eV in r²SCAN, 390 eV in HSE06, 390 eV in PBEsol and 450 eV in DD-r²SCAN. DD-r²SCAN is a dielectric-dependent global hybrid on r²SCAN, whose 10.3% of exact exchange is the inverse of r²SCAN's optical permittivity. Each relaxed cell was searched for lower electronic states. A strained one starts from the unstrained structure and magnetic order, so another form may come lower under strain. Dipoles come from the stress less the perfect supercell's, averaged over the defect's own symmetry. Charged formation energies have Kumagai and Oba's correction, with r²SCAN's static permittivity and its slope in the strain. Their dipoles take the band edge's own slope, in place of the program's estimated offset. A barrier is a plain difference of energies.", "known_error": "This kind missed its check against measurements. The main methods missed five measured migration volumes, all small, by 93% of their mean size on average. Only one was in a host with a gap, germanium, where r²SCAN has the right sign but over twice the size. No saddle's anisotropy was checked. A migration volume can depend on the supercell's size, mostly in oxides and Ge. In r²SCAN a larger supercell changed 13 of 77 migration volumes by over 10% and 0.5 Å³, with a median of 19% among those. Ten of them were among the 32 in oxides, and two among the five in Ge.", "definitions": "Strain and stress are positive in tension. The conventional cell's a lies along x and its b in the plane of x and y, and tensors are listed as xx, yy, zz, yz, xz and xy. The elastic dipole is minus the formation energy's slope in the strain, with the atoms' chemical potentials fixed. The relaxation volume is that energy's slope in the pressure, where 1 Å³ is 6.24 meV/GPa. It's the crystal's change of volume at a fixed number of sites. An atom's listed neighbours are only its nearest, and may leave out bonds that are over about a tenth longer. A charged defect's values depend on where its electrons go, and have the Fermi level tied to the valence band's top unless they name the conduction band. Where a strain splits either edge, dipoles and slopes take its mean. The barrier is the saddle's energy over the lowest form's, which needn't lie beside it, and leaves out the defect's formation. The migration dipole is the saddle's less the mean over the lowest form's orientations, and a positive migration volume means that pressure raises the barrier. Under biaxial strain the crystal is a film on the named plane with a free face, and under uniaxial stress a bar along the named direction with free sides, both by linear elasticity. Slopes are for the printed orientation under each equivalent plane or direction. The series takes at each sign the one that lowers the energy most, as if the defect could turn, and does so for the form and the saddle separately, so it gives the easiest copy of this hop, which needn't be enough for long-range travel. The barrier's slopes hold only while a strain splits the lowest form's orientations by less than kT.", "notes": ["This charge needn't be the stable one at a given Fermi level.", "HSE06 has no value for the lowest form, since an atom moved 0.67 Å from r²SCAN's structure.", "PBEsol has no value for the lowest form, since an atom moved 0.67 Å from r²SCAN's structure.", "At a biaxial strain of -2% in r²SCAN, the saddle may have changed its form, as an atom moved 0.55 Å."], "host_crystal": {"space_group": "F-43m", "a_b_c_Å": {"r²SCAN": [5.907, 5.907, 5.907], "HSE06": [5.902, 5.902, 5.902], "PBEsol": [5.878, 5.878, 5.878], "DD-r²SCAN": [5.892, 5.892, 5.892]}, "volume_per_atom_Å3": {"r²SCAN": 25.76, "HSE06": 25.7, "PBEsol": 25.39, "DD-r²SCAN": 25.57}, "bulk_modulus_GPa": {"r²SCAN": 68, "HSE06": 69, "PBEsol": 67, "DD-r²SCAN": 71}, "elastic_constants_in_r²SCAN_GPa": {"C11": 98, "C12": 53, "C44": 46}, "band_gap_eV": {"r²SCAN": 1.03, "HSE06": 1.36, "PBEsol": 0.57, "DD-r²SCAN": 1.53}, "gap_under_pressure_meV_per_GPa": {"r²SCAN": 85.5, "HSE06": 88.5, "PBEsol": 80.2, "DD-r²SCAN": 87.7}}, "lowest_form": {"charge": 1, "net_spin_μB": 0, "structure_in_r²SCAN": {"point_group_within_0.04_Å": "3m", "in_words": "One Cu lies between the sites, with 3 P at 2.38 Å and 3 In at 2.76 Å.", "nearest_atoms_Å": ["Cu 0.00 0.00 0.00", "P 1.07 -1.84 -1.07", "P -1.84 1.07 -1.07", "P 1.07 1.07 1.84", "In 2.71 -0.40 0.40", "In -0.40 2.71 0.40", "In -0.40 -0.40 -2.71"]}, "Bader_charges_and_volumes_in_r²SCAN": "Cu +0.28 e and 14.6 Å³; the perfect host's In +0.98 e and 21.6 Å³; the perfect host's P -0.98 e and 30.0 Å³", "elastic_dipole_eV": {"r²SCAN": [3.9, 3.9, 3.9, -0.6, -0.6, 0.6], "DD-r²SCAN": [3.8, 3.8, 3.8, -0.4, -0.4, 0.4]}, "relaxation_volume_Å3": {"r²SCAN": 9.1, "DD-r²SCAN": 8.6}, "relaxation_volume_with_the_Fermi_level_at_the_conduction_band_Å3": {"r²SCAN": 22.8, "DD-r²SCAN": 22.6}}, "saddle": {"charge": 1, "net_spin_μB": 0, "structure_in_r²SCAN": {"point_group_within_0.04_Å": "m", "in_words": "One Cu lies between the sites, with 1 P at 2.42 Å, 1 In at 2.50 Å, 2 P at 2.71 Å, 1 In at 2.72 Å and 2 In at 2.90 Å. The host's other largest moves are In by 0.42 Å and P by 0.30 Å.", "nearest_atoms_Å": ["Cu 0.00 0.00 0.00", "P -0.16 -0.16 -2.41", "In 1.54 1.54 -1.23", "P 2.67 -0.16 0.41", "P -0.16 2.67 0.41", "In -1.77 -1.77 -1.04", "In 1.26 -1.71 1.98", "In -1.71 1.26 1.98", "P 2.93 2.93 -2.67"]}, "Bader_charges_and_volumes_in_r²SCAN": "Cu +0.31 e and 14.3 Å³", "elastic_dipole_eV": {"r²SCAN": [3.1, 3.1, 3.1, -1.1, -1.1, 1.5], "HSE06": [3.2, 3.2, 3.2, 0.0, 0.0, 1.3], "PBEsol": [2.6, 2.6, 2.6, -1.5, -1.5, 1.5], "DD-r²SCAN": [3.3, 3.3, 3.3, 0.0, 0.0, 1.4]}, "relaxation_volume_Å3": {"r²SCAN": 7.3, "HSE06": 7.5, "PBEsol": 6.3, "DD-r²SCAN": 7.4}, "relaxation_volume_with_the_Fermi_level_at_the_conduction_band_Å3": {"r²SCAN": 21.0, "HSE06": 21.6, "PBEsol": 19.2, "DD-r²SCAN": 21.4}}, "hop": {"largest_moves_between_its_ends": "Cu by (3.0, -3.0, 0.0) Å", "barrier_eV": {"r²SCAN": 0.75, "DD-r²SCAN": 0.74}, "migration_dipole_eV": {"r²SCAN": [-0.8, -0.8, -0.8, -1.1, -1.1, 1.5], "DD-r²SCAN": [-0.5, -0.5, -0.5, 0.0, 0.0, 1.4]}, "migration_volume_Å3": {"r²SCAN": -1.8, "DD-r²SCAN": -1.2}, "slopes_of_the_barrier": {"meV_per_%_of_biaxial_strain": {"(0 0 1), (0 1 0), (1 0 0)": {"r²SCAN": 7, "DD-r²SCAN": 5}}, "meV_per_%_of_strain_under_uniaxial_stress": {"[1 1 0]": {"r²SCAN": -12, "DD-r²SCAN": -12}, "[1 -1 0]": {"r²SCAN": 19, "DD-r²SCAN": 16}, "[1 0 -1], [0 1 -1]": {"r²SCAN": -8, "DD-r²SCAN": 2}, "[0 1 1], [1 0 1]": {"r²SCAN": 15, "DD-r²SCAN": 2}}}, "classical_rates_with_an_assumed_prefactor_of_1e13_per_s": {"at_400_°C": {"log10_of_hops_per_s": {"r²SCAN": 7.4, "DD-r²SCAN": 7.5}, "factor_at_1_GPa_of_pressure": {"r²SCAN": 1.2, "DD-r²SCAN": 1.1}, "range_of_the_methods_in_decades": 0.1}}}, "agreement_of_the_methods": "Each of the defect's volumes and slopes has 2 to 4 methods. Of the 8 that aren't close to zero, they agree on every sign, and their range is a median 12% of the largest size.", "series_in_r²SCAN": {"hydrostatic_pressure": {"volume_change_%": [-1.5, 0.0, 1.5], "pressure_GPa": [1.06, 0.0, -0.99], "lowest_form": {"mean_distance_from_Cu_to_its_3_nearest_P_Å": [2.381, 2.383, 2.387]}, "saddle": {"mean_distance_from_Cu_to_its_3_nearest_P_Å": [2.582, 2.611, 2.655]}, "barrier_eV": [0.738, 0.75, 0.761]}, "biaxial_strain_on_(0 0 1)_unless_another_is_named": {"strain_%": [-2.0, -1.0, 0.0, 1.0, 2.0], "stress_GPa": [-1.98, -0.96, 0.0, 0.9, 1.75], "volume_change_per_unit_strain": 0.91, "lowest_form": {"mean_distance_from_Cu_to_its_3_nearest_P_Å": [2.381, 2.381, 2.383, 2.386, 2.389]}, "saddle": {"mean_distance_from_Cu_to_its_3_nearest_P_Å": [2.758, 2.59, 2.611, 2.643, 2.751]}, "barrier_eV": [0.712, 0.739, 0.75, 0.752, 0.744]}, "uniaxial_stress_along_[1 1 0]_unless_another_is_named": {"strain_%": [-1.0, 0.0, 1.0], "stress_GPa": [-0.94, 0.0, 0.91], "volume_change_per_unit_strain": 0.45, "lowest_form": {"direction": ["[1 -1 0]", null, "[1 1 0]"], "mean_distance_from_Cu_to_its_3_nearest_P_Å": [2.378, 2.383, 2.38]}, "saddle": {"direction": ["[1 -1 0]", null, "[1 1 0]"], "mean_distance_from_Cu_to_its_3_nearest_P_Å": [2.592, 2.611, 2.61]}, "barrier_eV": [0.736, 0.75, 0.744]}}, "run_times": ["r²SCAN relaxation and search for lower states of the perfect supercell, in the DFT code (256 atoms): 167 s on 32 vCPUs (AMD EPYC).", "r²SCAN relaxation and search for lower states, in the DFT code (257 atoms): 261 s on 32 vCPUs (AMD EPYC).", "r²SCAN relaxations and searches for lower states under strain of the perfect supercell, in the DFT code, 4 runs (256 atoms): 262 to 510 s each on 32 vCPUs (AMD EPYC).", "r²SCAN relaxations and searches for lower states under strain, in the DFT code (257 atoms): 1,768 s on 32 vCPUs (AMD EPYC).", "r²SCAN saddle search and search for lower states, in the DFT code (257 atoms): 1,034 s on 32 vCPUs (AMD EPYC).", "r²SCAN saddle searches and searches for lower states under strain, in the DFT code (257 atoms): 2,954 s on 32 vCPUs (AMD EPYC).", "HSE06 relaxation and search for lower states of the perfect supercell, in the DFT code (256 atoms): 72 s on one H200.", "HSE06 relaxation and search for lower states, in the DFT code (257 atoms): 82 s on one H100.", "HSE06 saddle search and search for lower states, in the DFT code (257 atoms): 186 s on one H200.", "PBEsol relaxation and search for lower states of the perfect supercell, in the DFT code (256 atoms): 129 s on 32 vCPUs (AMD EPYC).", "PBEsol relaxation and search for lower states, in the DFT code (257 atoms): 175 s on 32 vCPUs (AMD EPYC).", "PBEsol saddle search and search for lower states, in the DFT code (257 atoms): 624 s on 32 vCPUs (AMD EPYC).", "DD-r²SCAN relaxation and search for lower states of the perfect supercell, in the DFT code (256 atoms): 83 s on one H200.", "DD-r²SCAN relaxation and search for lower states, in the DFT code (257 atoms): 113 s on one H100.", "DD-r²SCAN saddle search and search for lower states, in the DFT code (257 atoms): 305 s on one H200."]}